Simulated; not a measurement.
{"material": "amorphous Be₀.₈Al₀.₂O₁.₁ on monolayer MoS₂", "family": "amorphous insulators on monolayer channels", "design": {"channel": "MoS2", "host": "Be", "guest": "Al", "share": 0.2, "nitrogen": 0}, "what": "one periodic stack of amorphous Be₀.₈Al₀.₂O₁.₁ and monolayer MoS₂, with two interfaces", "formula": "Al16Be64Mo12H8O92S24", "method": "A stack is periodic, with one perfect trigonal prismatic sheet of 12 formula units between the two faces of a film of the insulator. The film was melted and quenched alone by the learned potential PET-MAD, with every mass set to 25 u, and four hydrogens on each face, which extra anions balance (two H₂O in an oxide). Restraints kept it within 21 Å, the anions apart, and each hydrogen on an anion near its face. That potential, with D3's dispersion, laid the sheet on the film and set the stack's height. Then r²SCAN+rVV10 relaxed its atoms for up to about eight steps at Γ, and r²SCAN at one other k-point lined up the sheet and the film's middle by the potentials at their atoms. The insulator's edges are medians over 6 cells of the glass alone, which PET-MAD quenched and r²SCAN relaxed. They are from PBE0 with 1/ε∞ of exact exchange, in one snapshot of PET-MAD's zero-point and 300 K vibrations. The sheet is cut from the 2H crystal, as r²SCAN+rVV10 relaxes that. Its edges are the free sheet's in HSE06, each moved as spin–orbit coupling moves r²SCAN's. The code is our DFT code, but for the crystal, the spin–orbit shifts and the glass's ε∞, which are VASP's.", "check_against_measurements": {"summary": "This method failed its check, against 20 barriers for holes by photoemission on MoS₂ and WS₂ of one or more layers. A change of insulator was 1.31 eV off (root mean square), where 0.5 was allowed and predicting no change gives 1.28. The values were 1.0 eV off, and the worst, one each of TiO₂ and ZnO, 2.5 eV. Three changes of channel on silica were 0.95 eV off, against 0.57. Six conduction edges by internal photoemission were from 0.4 eV too low to 1.4 eV too high. These figures are from before hydrogen was tethered to the anions in the melt. The channel's gap, which the barrier for electrons subtracts, is unchecked, as are the density, the permittivity and the bonds.", "properties": {}}, "caveats": ["The barriers rest on the dipoles of the film's faces, which the potential and the assumed amount of hydrogen set, and the standard errors leave that out. The potential feels no long-range field, and nothing keeps a film unpolarised. So a stack's barriers are for the film's middle, between faces whose own can differ by 2 eV. An insulator that is grown on a sheet may meet it quite differently, and its screening of the sheet's gap isn't included.", "A stack has a gap if r²SCAN gives it over 0.3 eV at its one k-point. The others are averaged in, and the mean is unsound if they are the majority.", "By our own rule, a cell is partly crystallised if its cations' strongest Bragg peak is over half a perfect crystal's. Glassy ones have 0.15 to 0.4 of it, and some lie between.", "The hybrid's gaps of these glasses can miss those of real films by about 2 eV either way. Silica's is 9.9 eV against a measured 8.9 (Afanas'ev and Stesmans, 2000).", "The quick quench leaves defects in some films, such as molecules of water, or silicon with under four anions."], "this_stack": {"electron_barrier_ev": 3.922, "hole_barrier_ev": 1.99, "r2scan_gap_at_one_k_point_ev": 1.693}, "mean_of_all_stacks": {"electron_barrier_ev": 3.667, "hole_barrier_ev": 2.246, "percent_with_a_gap": 100.0}, "partly_crystallised": false, "strongest_bragg_peak_of_the_cations": 0.131, "closest_pair_across_without_hydrogen": {"atoms": "S–O", "angstrom": 2.84}, "hydrogens_on_no_anion": 0, "oxygens_with_two_or_more_hydrogens": 0, "quench_ps": 14.7, "structure_from_learned_potential": {"lattice_angstrom": [[11.0, 0.0, 0.0], [-5.5, 9.526, 0.0], [0.0, 0.0, 25.366]], "sites_fractional": [["Mo", 0.1692, 0.6688, 0.0635], ["S", 0.8358, 0.3351, 0.0015], ["S", 0.8364, 0.3369, 0.1243], ["Mo", 0.336, 0.0023, 0.064], ["S", 0.0039, 0.6706, 0.0021], ["S", 0.0021, 0.6681, 0.1246], ["Mo", 0.1694, 0.1698, 0.0629], ["S", 0.8391, 0.8382, 0.0044], ["S", 0.8359, 0.8355, 0.1249], ["Mo", 0.3361, 0.5029, 0.0626], ["S", 0.0021, 0.1691, 0.0021], ["S", 0.0041, 0.1711, 0.1247], ["Mo", 0.5032, 0.8354, 0.0637], ["S", 0.169, 0.5032, 0.0016], ["S", 0.1699, 0.5025, 0.1243], ["Mo", 0.502, 0.3355, 0.0624], ["S", 0.1697, 0.0023, 0.0024], ["S", 0.17, 0.0047, 0.1251], ["Mo", 0.6688, 0.6687, 0.063], ["S", 0.3357, 0.3361, 0.0012], ["S", 0.3364, 0.3369, 0.1237], ["Mo", 0.8368, 0.0042, 0.0642], ["S", 0.5033, 0.6704, 0.0016], ["S", 0.5022, 0.6682, 0.1245], ["Mo", 0.6694, 0.1691, 0.0634], ["S", 0.3365, 0.8352, 0.0027], ["S", 0.3363, 0.8352, 0.1251], ["Mo", 0.8364, 0.5025, 0.0624], ["S", 0.5018, 0.1679, 0.0025], ["S", 0.5032, 0.1709, 0.1247], ["Mo", 0.0045, 0.8361, 0.0642], ["S", 0.6695, 0.5029, 0.0011], ["S", 0.6684, 0.5017, 0.1224], ["Mo", 0.0029, 0.3363, 0.063], ["S", 0.6697, 0.0021, 0.0024], ["S", 0.6692, 0.0027, 0.1253], ["Be", 0.1309, 0.5881, 0.6498], ["Be", 0.8265, 0.1084, 0.625], ["Be", 0.1375, 0.6846, 0.4622], ["Be", 0.8823, 0.5528, 0.6129], ["O", 0.5816, 0.3049, 0.7943], ["Be", 0.8144, 0.9484, 0.533], ["O", 0.2648, 0.0474, 0.5229], ["Be", 0.2693, 0.2401, 0.6272], ["O", 0.2549, 0.924, 0.6932], ["O", 0.887, 0.667, 0.3952], ["O", 0.7897, 0.7753, 0.8906], ["O", 0.8689, 0.8103, 0.6361], ["Be", 0.7233, 0.7584, 0.6091], ["O", 0.9654, 0.9579, 0.8254], ["O", 0.2636, 0.4271, 0.5321], ["O", 0.2579, 0.0711, 0.4073], ["O", 0.6492, 0.0719, 0.6354], ["O", 0.4046, 0.6506, 0.5875], ["Be", 0.8273, 0.8906, 0.3676], ["O", 0.7843, 0.5217, 0.7325], ["O", 0.6143, 0.9988, 0.2961], ["O", 0.9653, 0.9297, 0.4008], ["O", 0.9251, 0.1548, 0.403], ["O", 0.7219, 0.4381, 0.6081], ["Be", 0.6417, 0.8595, 0.4384], ["Be", 0.2418, 0.9794, 0.3529], ["Be", 0.2733, 0.4093, 0.3758], ["O", 0.5542, 0.2124, 0.4203], ["Be", 0.0284, 0.1373, 0.5499], ["Be", 0.5704, 0.6485, 0.3474], ["Be", 0.4098, 0.6868, 0.3193], ["O", 0.6539, 0.0216, 0.7382], ["Al", 0.7054, 0.3319, 0.8512], ["O", 0.3606, 0.9794, 0.889], ["O", 0.7711, 0.204, 0.4746], ["Be", 0.9113, 0.3059, 0.7719], ["O", 0.7859, 0.2624, 0.8086], ["O", 0.9423, 0.1921, 0.7489], ["Al", 0.5853, 0.4597, 0.6315], ["Be", 0.1885, 0.3469, 0.4825], ["O", 0.6706, 0.2542, 0.7098], ["Be", 0.4647, 0.9447, 0.3193], ["Be", 0.9194, 0.5385, 0.4102], ["Be", 0.8288, 0.6725, 0.7422], ["O", 0.9025, 0.7079, 0.2908], ["O", 0.104, 0.817, 0.4597], ["O", 0.6831, 0.5024, 0.2383], ["O", 0.7004, 0.4839, 0.8681], ["Al", 0.6251, 0.162, 0.7703], ["O", 0.5825, 0.1868, 0.5609], ["O", 0.2268, 0.2621, 0.6907], ["O", 0.7298, 0.4164, 0.5028], ["Be", 0.5904, 0.9635, 0.6805], ["O", 0.6148, 0.6294, 0.6359], ["O", 0.8238, 0.0055, 0.6719], ["O", 0.5333, 0.3868, 0.6942], ["O", 0.5164, 0.7682, 0.4811], ["O", 0.4135, 0.0237, 0.3554], ["Be", 0.7411, 0.5972, 0.2853], ["O", 0.3955, 0.4004, 0.8694], ["Be", 0.6534, 0.881, 0.2971], ["Be", 0.1414, 0.0327, 0.5573], ["Be", 0.859, 0.8885, 0.6851], ["O", 0.6294, 0.9888, 0.4093], ["O", 0.3971, 0.5631, 0.6891], ["Be", 0.0134, 0.8164, 0.4119], ["Be", 0.5834, 0.9175, 0.7911], ["O", 0.8077, 0.962, 0.3185], ["Be", 0.9703, 0.8685, 0.5919], ["O", 0.4805, 0.751, 0.7711], ["O", 0.6422, 0.6263, 0.8133], ["O", 0.8898, 0.2437, 0.3189], ["O", 0.8814, 0.2635, 0.6482], ["Be", 0.3037, 0.5878, 0.4155], ["Al", 0.3902, 0.4085, 0.7079], ["Be", 0.125, 0.0563, 0.8192], ["Be", 0.2654, 0.2138, 0.3349], ["O", 0.4439, 0.3185, 0.52], ["O", 0.4213, 0.2886, 0.3542], ["Be", 0.402, 0.6942, 0.7117], ["O", 0.4599, 0.9073, 0.567], ["O", 0.2323, 0.7406, 0.6231], ["Be", 0.4042, 0.4291, 0.5454], ["Al", 0.1409, 0.9092, 0.7427], ["O", 0.9926, 0.5465, 0.4637], ["O", 0.2301, 0.6563, 0.7148], ["Be", 0.7305, 0.2249, 0.6609], ["Be", 0.7748, 0.0954, 0.4361], ["O", 0.2101, 0.0669, 0.3077], ["O", 0.2248, 0.9948, 0.8023], ["O", 0.0782, 0.1878, 0.4906], ["O", 0.9921, 0.5447, 0.3449], ["Be", 0.5169, 0.0409, 0.4133], ["O", 0.1262, 0.8995, 0.5984], ["Be", 0.3256, 0.9413, 0.828], ["Be", 0.8121, 0.0748, 0.7223], ["Al", 0.4162, 0.1726, 0.555], ["Be", 0.4536, 0.5798, 0.6307], ["Be", 0.4145, 0.161, 0.3872], ["Be", 0.915, 0.512, 0.7159], ["Be", 0.9715, 0.3733, 0.6068], ["Be", 0.708, 0.2941, 0.4501], ["O", 0.882, 0.3636, 0.5561], ["O", 0.1441, 0.1592, 0.5896], ["O", 0.4109, 0.4178, 0.7757], ["O", 0.5061, 0.0148, 0.8133], ["O", 0.5547, 0.7258, 0.2975], ["Al", 0.2582, 0.9771, 0.4613], ["Al", 0.5958, 0.4589, 0.491], ["O", 0.3514, 0.1433, 0.6218], ["Be", 0.5669, 0.0524, 0.5839], ["Be", 0.6451, 0.3772, 0.7279], ["O", 0.0373, 0.9937, 0.725], ["O", 0.159, 0.21, 0.8028], ["O", 0.2288, 0.7234, 0.5177], ["Be", 0.5597, 0.7101, 0.5322], ["O", 0.6854, 0.7627, 0.3933], ["Be", 0.5179, 0.0715, 0.875], ["Be", 0.1465, 0.5398, 0.7553], ["Be", 0.2873, 0.8016, 0.6809], ["Be", 0.7292, 0.6347, 0.8621], ["O", 0.1288, 0.477, 0.611], ["O", 0.7852, 0.39, 0.3998], ["Be", 0.8455, 0.2242, 0.5262], ["Be", 0.0061, 0.2284, 0.3532], ["O", 0.6844, 0.3383, 0.3118], ["Be", 0.7167, 0.3408, 0.5582], ["O", 0.1684, 0.2795, 0.3434], ["Be", 0.7274, 0.6363, 0.3958], ["Be", 0.249, 0.9933, 0.6392], ["Al", 0.1371, 0.7534, 0.5677], ["O", 0.2356, 0.4315, 0.4316], ["O", 0.3485, 0.7822, 0.3199], ["Al", 0.4094, 0.8357, 0.5016], ["Al", 0.8514, 0.3744, 0.3372], ["Be", 0.3403, 0.6819, 0.8022], ["Al", 0.6064, 0.3847, 0.3703], ["O", 0.4041, 0.4035, 0.6121], ["Be", 0.3985, 0.782, 0.6081], ["Be", 0.7707, 0.0855, 0.3166], ["O", 0.9907, 0.4571, 0.7531], ["O", 0.8707, 0.1164, 0.5627], ["Al", 0.2756, 0.386, 0.8177], ["O", 0.6163, 0.4972, 0.4254], ["Be", 0.9054, 0.5062, 0.5143], ["O", 0.2735, 0.7715, 0.8216], ["O", 0.6267, 0.2037, 0.897], ["Be", 0.6436, 0.753, 0.7841], ["Be", 0.8184, 0.8982, 0.8494], ["O", 0.4108, 0.9633, 0.4609], ["Be", 0.2531, 0.5208, 0.5726], ["Al", 0.0896, 0.1733, 0.7353], ["Al", 0.5453, 0.4394, 0.8202], ["O", 0.2325, 0.5177, 0.8032], ["O", 0.9826, 0.7643, 0.7618], ["Al", 0.9725, 0.058, 0.4441], ["O", 0.2452, 0.6874, 0.4164], ["Be", 0.9291, 0.8798, 0.7705], ["O", 0.3862, 0.5728, 0.3625], ["O", 0.6933, 0.8264, 0.5632], ["O", 0.9702, 0.9528, 0.5426], ["O", 0.6951, 0.8928, 0.8206], ["O", 0.9742, 0.5577, 0.66], ["Be", 0.2337, 0.7506, 0.363], ["O", 0.7801, 0.7922, 0.7393], ["O", 0.4515, 0.829, 0.6721], ["O", 0.5554, 0.5671, 0.5284], ["O", 0.1335, 0.8165, 0.3564], ["O", 0.7954, 0.9674, 0.4716], ["Be", 0.9842, 0.6843, 0.3401], ["O", 0.6538, 0.5628, 0.3363], ["O", 0.9575, 0.6298, 0.5617], ["H", 0.1115, 0.0201, 0.2998], ["H", 0.7436, 0.5185, 0.209], ["H", 0.666, 0.3665, 0.2771], ["H", 0.9556, 0.7353, 0.2587], ["H", 0.3908, 0.3913, 0.9074], ["H", 0.191, 0.7175, 0.8427], ["H", 0.314, 0.9977, 0.9171], ["H", 0.8411, 0.7962, 0.9234]]}, "structure_after_r2scan": {"lattice_angstrom": [[11.0, 0.0, 0.0], [-5.5, 9.526, 0.0], [0.0, 0.0, 25.366]], "sites_fractional": [["Mo", 0.152, 0.692, 0.0678], ["S", 0.8188, 0.3589, 0.0055], ["S", 0.8181, 0.3591, 0.1286], ["Mo", 0.319, 0.0255, 0.0675], ["S", 0.9858, 0.6928, 0.0059], ["S", 0.9842, 0.6913, 0.1291], ["Mo", 0.1518, 0.1921, 0.0671], ["S", 0.82, 0.8613, 0.0069], ["S", 0.8179, 0.8583, 0.1292], ["Mo", 0.319, 0.5261, 0.0669], ["S", 0.9848, 0.1924, 0.0057], ["S", 0.9862, 0.193, 0.1291], ["Mo", 0.4857, 0.8589, 0.0675], ["S", 0.1517, 0.5261, 0.0057], ["S", 0.1527, 0.5253, 0.129], ["Mo", 0.4852, 0.3586, 0.0662], ["S", 0.1522, 0.0251, 0.0057], ["S", 0.1526, 0.0264, 0.129], ["Mo", 0.6517, 0.6923, 0.0666], ["S", 0.318, 0.3589, 0.0052], ["S", 0.3193, 0.3591, 0.1282], ["Mo", 0.8189, 0.0267, 0.0678], ["S", 0.4854, 0.693, 0.0052], ["S", 0.4856, 0.6918, 0.1288], ["Mo", 0.6519, 0.1923, 0.0669], ["S", 0.3183, 0.8577, 0.0065], ["S", 0.3192, 0.8589, 0.1293], ["Mo", 0.8177, 0.5253, 0.0667], ["S", 0.485, 0.1911, 0.0054], ["S", 0.486, 0.1934, 0.1287], ["Mo", 0.9857, 0.8592, 0.0678], ["S", 0.652, 0.526, 0.0045], ["S", 0.6496, 0.5253, 0.1271], ["Mo", 0.9855, 0.3592, 0.0673], ["S", 0.6521, 0.0255, 0.0058], ["S", 0.6519, 0.0263, 0.1291], ["Be", 0.1125, 0.5722, 0.6383], ["Be", 0.8223, 0.0965, 0.6234], ["Be", 0.1375, 0.6781, 0.4608], ["Be", 0.8782, 0.5482, 0.6108], ["O", 0.5878, 0.3006, 0.7962], ["Be", 0.8166, 0.9424, 0.5307], ["O", 0.2641, 0.0389, 0.523], ["Be", 0.2702, 0.2371, 0.627], ["O", 0.2627, 0.9193, 0.6938], ["O", 0.8872, 0.6616, 0.3944], ["O", 0.8065, 0.7739, 0.8925], ["O", 0.8627, 0.7944, 0.6339], ["Be", 0.7191, 0.7469, 0.605], ["O", 0.9757, 0.9554, 0.8257], ["O", 0.2661, 0.4225, 0.5286], ["O", 0.2581, 0.0648, 0.4062], ["O", 0.6471, 0.0645, 0.6345], ["O", 0.3965, 0.6404, 0.5874], ["Be", 0.8291, 0.8836, 0.3647], ["O", 0.7914, 0.5178, 0.7338], ["O", 0.6156, 0.9926, 0.2933], ["O", 0.9666, 0.9249, 0.3987], ["O", 0.9254, 0.1506, 0.4008], ["O", 0.7185, 0.4358, 0.6054], ["Be", 0.642, 0.855, 0.4357], ["Be", 0.2416, 0.972, 0.3515], ["Be", 0.2751, 0.4014, 0.3727], ["O", 0.5531, 0.2065, 0.4188], ["Be", 0.0297, 0.1313, 0.5484], ["Be", 0.5721, 0.6417, 0.3444], ["Be", 0.4119, 0.6802, 0.3165], ["O", 0.6613, 0.0199, 0.7382], ["Al", 0.7171, 0.3302, 0.8514], ["O", 0.3778, 0.9912, 0.8926], ["O", 0.7685, 0.1958, 0.4724], ["Be", 0.9214, 0.301, 0.77], ["O", 0.797, 0.2639, 0.8068], ["O", 0.9486, 0.1835, 0.7477], ["Al", 0.5838, 0.4577, 0.6301], ["Be", 0.1898, 0.3391, 0.4797], ["O", 0.6715, 0.2501, 0.7088], ["Be", 0.4671, 0.9386, 0.3179], ["Be", 0.9178, 0.5319, 0.4085], ["Be", 0.839, 0.6695, 0.7445], ["O", 0.9051, 0.7146, 0.2914], ["O", 0.1044, 0.8113, 0.4586], ["O", 0.7066, 0.5033, 0.2349], ["O", 0.7143, 0.4825, 0.8689], ["Al", 0.6332, 0.161, 0.7701], ["O", 0.5797, 0.1793, 0.5599], ["O", 0.2337, 0.2619, 0.6909], ["O", 0.7293, 0.4106, 0.5007], ["Be", 0.597, 0.9564, 0.6801], ["O", 0.609, 0.6268, 0.6355], ["O", 0.8133, 0.9879, 0.6706], ["O", 0.5389, 0.389, 0.6937], ["O", 0.5175, 0.7641, 0.479], ["O", 0.4142, 0.0166, 0.354], ["Be", 0.7479, 0.5955, 0.2834], ["O", 0.4078, 0.4, 0.8705], ["Be", 0.655, 0.8749, 0.2951], ["Be", 0.1422, 0.0273, 0.5579], ["Be", 0.8325, 0.8602, 0.6822], ["O", 0.6294, 0.9826, 0.4066], ["O", 0.3907, 0.5561, 0.6894], ["Be", 0.0114, 0.8104, 0.4118], ["Be", 0.5962, 0.9176, 0.7928], ["O", 0.81, 0.9564, 0.3157], ["Be", 0.9701, 0.8605, 0.5916], ["O", 0.4975, 0.7509, 0.7714], ["O", 0.6535, 0.625, 0.8154], ["O", 0.8899, 0.238, 0.3161], ["O", 0.8803, 0.2512, 0.6479], ["Be", 0.3007, 0.5783, 0.4121], ["Al", 0.395, 0.4075, 0.7097], ["Be", 0.1356, 0.0558, 0.8198], ["Be", 0.264, 0.2055, 0.3324], ["O", 0.4429, 0.3122, 0.5184], ["O", 0.4196, 0.2815, 0.352], ["Be", 0.4172, 0.6952, 0.7136], ["O", 0.4542, 0.8988, 0.5673], ["O", 0.2276, 0.7268, 0.626], ["Be", 0.405, 0.4241, 0.5439], ["Al", 0.1543, 0.9068, 0.7456], ["O", 0.9921, 0.5396, 0.4619], ["O", 0.2591, 0.679, 0.7321], ["Be", 0.7299, 0.2163, 0.6604], ["Be", 0.7749, 0.0901, 0.4333], ["O", 0.2084, 0.058, 0.3058], ["O", 0.2365, 0.9923, 0.8056], ["O", 0.0794, 0.1801, 0.4888], ["O", 0.9876, 0.5387, 0.3412], ["Be", 0.5165, 0.0339, 0.4118], ["O", 0.1274, 0.894, 0.5997], ["Be", 0.335, 0.9408, 0.8327], ["Be", 0.8174, 0.0664, 0.7216], ["Al", 0.4147, 0.1676, 0.5546], ["Be", 0.4459, 0.5719, 0.6301], ["Be", 0.4138, 0.1541, 0.3854], ["Be", 0.9197, 0.5063, 0.715], ["Be", 0.9634, 0.3534, 0.6037], ["Be", 0.7071, 0.2875, 0.4479], ["O", 0.8739, 0.3515, 0.5551], ["O", 0.145, 0.156, 0.5889], ["O", 0.4211, 0.4192, 0.777], ["O", 0.5209, 0.0153, 0.8151], ["O", 0.5568, 0.7191, 0.2943], ["Al", 0.2587, 0.9717, 0.4606], ["Al", 0.5943, 0.451, 0.4886], ["O", 0.3514, 0.1384, 0.6217], ["Be", 0.5621, 0.0448, 0.5839], ["Be", 0.6508, 0.3763, 0.7261], ["O", 0.059, 0.9972, 0.7291], ["O", 0.17, 0.211, 0.8046], ["O", 0.2282, 0.7163, 0.5173], ["Be", 0.5663, 0.706, 0.527], ["O", 0.6865, 0.7565, 0.3903], ["Be", 0.535, 0.0731, 0.8759], ["Be", 0.1546, 0.5358, 0.7575], ["Be", 0.2915, 0.7934, 0.6847], ["Be", 0.7418, 0.6323, 0.8633], ["O", 0.1198, 0.4622, 0.6053], ["O", 0.7848, 0.3835, 0.3978], ["Be", 0.8404, 0.2143, 0.5242], ["Be", 0.0065, 0.2238, 0.3508], ["O", 0.6819, 0.3285, 0.3098], ["Be", 0.7131, 0.3337, 0.5564], ["O", 0.1681, 0.2725, 0.3402], ["Be", 0.7275, 0.6294, 0.3937], ["Be", 0.2513, 0.9891, 0.6409], ["Al", 0.1407, 0.7518, 0.5674], ["O", 0.2348, 0.4223, 0.4284], ["O", 0.3514, 0.776, 0.3181], ["Al", 0.409, 0.8288, 0.501], ["Al", 0.8497, 0.3672, 0.3349], ["Be", 0.3393, 0.6889, 0.7935], ["Al", 0.6048, 0.3773, 0.3679], ["O", 0.4037, 0.3995, 0.6104], ["Be", 0.3968, 0.7731, 0.6087], ["Be", 0.7722, 0.0795, 0.3132], ["O", 0.001, 0.4506, 0.7482], ["O", 0.8701, 0.1094, 0.5611], ["Al", 0.2859, 0.3883, 0.8196], ["O", 0.6151, 0.4906, 0.423], ["Be", 0.9048, 0.5009, 0.5122], ["O", 0.2931, 0.7765, 0.8301], ["O", 0.6462, 0.204, 0.8984], ["Be", 0.6479, 0.7494, 0.7874], ["Be", 0.8313, 0.897, 0.8506], ["O", 0.4107, 0.9564, 0.4601], ["Be", 0.2501, 0.5132, 0.5688], ["Al", 0.1014, 0.1723, 0.737], ["Al", 0.5556, 0.4377, 0.8212], ["O", 0.2384, 0.5151, 0.8044], ["O", 0.9926, 0.7618, 0.7627], ["Al", 0.9736, 0.0541, 0.4414], ["O", 0.2447, 0.6798, 0.4147], ["Be", 0.9416, 0.8815, 0.7693], ["O", 0.3872, 0.5658, 0.3597], ["O", 0.6937, 0.8202, 0.5602], ["O", 0.9712, 0.9463, 0.5428], ["O", 0.7072, 0.8918, 0.8227], ["O", 0.9693, 0.5494, 0.6579], ["Be", 0.237, 0.7459, 0.3614], ["O", 0.789, 0.7885, 0.7394], ["O", 0.4563, 0.822, 0.6715], ["O", 0.5579, 0.5618, 0.5265], ["O", 0.1363, 0.8097, 0.3545], ["O", 0.7975, 0.9618, 0.4694], ["Be", 0.9863, 0.6812, 0.3386], ["O", 0.6552, 0.5553, 0.3333], ["O", 0.9613, 0.6245, 0.5607], ["H", 0.1091, 0.0111, 0.2988], ["H", 0.7836, 0.5205, 0.2124], ["H", 0.6678, 0.3586, 0.275], ["H", 0.9606, 0.7521, 0.2601], ["H", 0.4058, 0.3962, 0.9085], ["H", 0.2203, 0.7184, 0.8547], ["H", 0.3438, 0.0384, 0.9147], ["H", 0.8802, 0.7967, 0.9176]]}, "definitions": "The barrier for holes is the channel's valence edge less the insulator's, and that for electrons is the insulator's conduction edge less the channel's. By our own rule, the glass's valence edge passes over one filled level for every 20 anions, which in oxides usually puts it 0.2 to 0.7 eV under the highest, and with nitrogen can put it further. Its conduction edge passes over up to as many empty levels that are spread over fewer than ten atoms.", "run_times": ["r²SCAN and HSE06 on the channel in our DFT code, 2 runs (3 to 12 atoms): 8 to 30 s each on 16 vCPUs (AMD EPYC, Intel Xeon).", "melt, quench and vibrations of the glass with PET-MAD, 6 runs (147 atoms): 2,526 to 6,368 s each on 4 vCPUs (AMD EPYC).", "r²SCAN relaxation of the glass in our DFT code, 6 runs (147 atoms): 114 to 233 s each on 16 vCPUs (AMD EPYC).", "levels of the glass in our DFT code, once with HSE06 and twice with dielectric-dependent PBE0, 6 runs (147 atoms): 139 to 283 s each on 16 vCPUs (AMD EPYC, Intel Xeon).", "melt and quench of the film with PET-MAD, 16 runs (180 atoms): 2,249 to 5,730 s each on 4 vCPUs (AMD EPYC, Intel Xeon).", "relaxation of the sheet on the film with PET-MAD and D3, 16 runs (216 atoms): 363 to 1,248 s each on 4 vCPUs (AMD EPYC).", "r²SCAN+rVV10 relaxation of the stack in our DFT code, 16 runs (216 atoms): 49 to 238 s each on 16 vCPUs (AMD EPYC, Intel Xeon)."]}